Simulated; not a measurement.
{"formula": "CaCl2", "space_group": "Pbca", "property": "effective masses", "method": {"name": "r²SCAN without spin–orbit coupling or phonons, as the bare bands' conductivity masses, averaged over each edge's carriers at 300 K", "program": "The DFT code and BoltzTraP2 26.3.1", "known_error": "We have no test on bands as narrow as its holes', whose masses depend strongly on the functional, and whose real carriers often hop as small polarons, while in our tests the electrons' masses of 12 semiconductors were 8% off HSE06's."}, "notes": ["A carrier's mass is the harmonic mean over directions.", "The distance to the next band is the least at one k-point, among the states within 0.1 eV of the edge.", "Coordinates of k are in the reciprocal axes of the conventional cell.", "The remaining notes are on the crystal's structure and ground state.", "The gap of a halide in r²SCAN is typically 25 to 35% too narrow, by our tests."], "caution": "Some of these results are doubtful; see the notes after them.", "structure": {"cell": {"a": 6.672, "b": 13.074, "c": 6.894}, "sites": [["Ca", "8c", 0.2291, 0.1127, 0.0442], ["Cl", "8c", 0.0008, 0.0286, 0.7371], ["Cl", "8c", 0.1468, 0.7067, 0.3826]], "relaxed_in": "r²SCAN", "starting_structure": "a calculated one from the Materials Cloud three-dimensional crystals database, as copied in the data set Massive Atomic Diversity"}, "values": {"electron_mass_mₑ": 2.3, "electron_masses_by_direction_mₑ": {"along b": 1.7, "along c": 1.9, "along a": 6.7}, "electron_density_of_states_mass_mₑ": 5.6, "effective_density_of_conduction_states_at_300_K_per_cm3": 3.4e+20, "conduction_bottom_at": "near k = (0.2, 0, 0.31)", "distance_to_the_next_conduction_band_eV": 0.0, "hole_mass_mₑ": 6.8, "hole_masses_by_direction_mₑ": {"along a": 4.9, "along c": 5.2, "along b": 22}, "hole_density_of_states_mass_mₑ": 12, "effective_density_of_valence_states_at_300_K_per_cm3": 1e+21, "valence_top_at": "near k = (0.04, 0.03, 0.13)", "distance_to_the_next_valence_band_eV": 0.0}, "ground_state": {"method": "r²SCAN", "program": "dft", "energy_above_hull_meV_per_atom": 6, "magnetic_order": "none"}, "notes_on_the_results": {"notes": ["HSE06 puts the conduction bottom at Γ, so the electrons' masses may differ from these.", "HSE06 puts the valence top at Γ, so the holes' masses may differ from these.", "The remaining notes are on the crystal's structure and ground state.", "The crystal lies 6 meV per atom above another structure of this formula, one from the Materials Project in space group Pbcn."]}, "run_times": {"this_property": ["r²SCAN single point with band energies, 6 runs (24 atoms, 18 k-points): from 10 s (bands at 27 k-points) to 50 s (bands at 320 k-points) on 16 vCPUs (AMD EPYC), summing to 3.7 min.", "r²SCAN single point with band energies (24 atoms, 18 k-points, bands at 2 k-points): 11 s on 4 vCPUs (AMD EPYC).", "BoltzTraP2, band interpolation and Boltzmann transport (24 atoms, 20 bands, 487 irreducible k-points): 28 s on 4 vCPUs (Intel Xeon).", "Together these used 61 vCPU-minutes."]}}